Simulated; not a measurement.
{"formula": "SrPd3AgAu", "space_group": "P-6m2", "property": "optical response and colour of a metal", "method": {"name": "r²SCAN", "program": "dft", "known_error": "In our tests on 21 metals, its reflectance near 633 nm missed the measured one by 4 percentage points in the median, but by 19 to 28 in copper, TiN and AuAl₂, and in an earlier test by 38 in VN."}, "notes": ["The spectrum is that of independent particles, without local fields or spin–orbit coupling. The free electrons' damping isn't calculated, but taken as 0.1 eV. The transitions between bands are smeared by 0.1 eV, and their lifetimes, which would smooth peaks and dips, are left out.", "A reflectance is a flat surface's at normal incidence, and the colour is that of its mirror reflection in daylight. They and ε are means over polarisations. The film is free-standing and has that mean ε, and the sunlight is AM1.5G. The sphere is far smaller than the wavelength, and a value for a range is a mean over photon energy.", "The lowest plasmon is taken as the first energy at which ε₁ rises through zero with an ε₂ under 2, or under 5 if that zero is sharp. The strongest peak of energy loss can lie far higher."], "structure": {"cell": {"a": 5.511, "c": 4.478}, "sites": [["Sr", "1a", 0, 0, 0], ["Pd", "3k", 0.4999, 0.5001, 0.5], ["Ag", "1c", "1/3", "2/3", 0], ["Au", "1e", "2/3", "1/3", 0]], "relaxed_in": "r²SCAN", "starting_structure": "a calculated one from the Open Quantum Materials Database"}, "values": {"unscreened_plasma_energy_of_free_electrons_eV": 3.95, "least_unscreened_plasma_energy_over_polarisations_eV": 3.54, "polarisation_of_plasmon_and_onset": "along c", "lowest_plasmon_eV": 7.4, "interband_onset_eV": null, "reflectance_percent": {"450 nm": 54, "550 nm": 58, "633 nm": 57, "650 nm": 57}, "permittivity_at_633_nm": {"ε1": -3.7, "ε2": 19}, "interband_ε2": {"0.5 eV": 36, "0.75 eV": 25, "1 eV": 25, "1.25 eV": 29, "1.5 eV": 24, "2 eV": 19, "3 eV": 9.3, "5 eV": 3.8}, "plasmonic_quality_−ε1/ε2_at_633_nm": 0.19, "colour_CIELAB": {"L*": 80, "a*": 0, "b*": 3, "C*": 3}, "sunlight_absorbed_by_an_opaque_piece_percent": 42, "daylight_through_a_10_nm_film_percent": 26, "width_of_hyperbolic_range_eV": 0.0, "absorption_of_a_small_sphere_in_water_um2_per_um3": {"400 to 700 nm": 19, "700 to 1350 nm": 4.9}, "mean_interband_ε2_from_800_to_2500_nm": 26}, "ground_state": {"method": "r²SCAN", "program": "dft", "energy_above_hull_meV_per_atom": 5, "magnetic_order": "none"}, "notes_on_the_results": {"notes": ["The free electrons' plasma energy is 3.95 eV (3.5 across c and 4.7 along c). The plasmon is given for light polarised along c, where the crystal conducts best. That polarisation's ε₁ first rises through zero at 5.40 eV, but with an ε₂ of 3.2 that is too damped to count as a plasmon. With such a loss a zero counts only if its width is under a fifth of its energy, and this one's width is 2.87 eV. The lowest zero that is sharp, or has little loss, is the plasmon at 7.40 eV. By axis, the lowest plasmons are: none under 8 eV (a zero at 0.79 eV is too damped) across c and 7.40 eV (a zero at 5.40 eV is too damped) along c.", "Up to 8 eV, the mean ε₂ of the transitions between bands has a local peak of 32 at 1.2 eV. For light polarised along c, the ε₂ of the transitions between bands is already over 1 at 0.3 eV, the lowest energy that is looked at, so no onset is given. A clear window, in which it stays under 1 just above the plasmon, is looked for only where the plasmon lies under 5 eV.", "At 633 nm, depending on the polarisation, it reflects 56% across c and 60% along c, a contrast of 4 points.", "Between 0.5 and 5 eV, a small sphere of it in water absorbs with its most prominent peak at 4.88 eV, where its cross-section for each volume is 99 μm² per μm³ and ε is −1.9 + 3.2i for the polarisation that absorbs most. The sphere's plasmon needs ε₁ near −3.5 and a small ε₂.", "From 0.80 eV to 1.67 eV, ε₁ is negative for one polarisation and positive for another, and that is the widest of several such stretches. But to count as hyperbolic it has to be larger in size than ε₂ in both, and no such range is 0.05 eV wide. Within that stretch it comes nearest at 0.92 eV, where ε is 11 + 15i across c and −18 + 43i along c."]}, "run_times": {"this_property": ["r²SCAN single point with independent-particle optics (6 atoms, 640 k-points, 107 bands, k·p interpolation between the k-points): 94 s on 4 vCPUs (AMD EPYC)."]}}